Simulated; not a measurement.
{"formula": "PdAg6Au5", "space_group": "Immm", "property": "Mössbauer parameters", "of": {"nucleus": "197Au"}, "method": {"name": "r²SCAN", "program": "dft", "known_error": "Those of linear gold(I) were 11 to 38% too small, and those of square-planar gold(III) up to 1.9 mm/s off, most of all where the measured one is near zero."}, "notes": ["Spin–orbit coupling is left out, which can move the gradients at and beside Au. In our tests it moved some heavy elements' by next to nothing, and Bi's in Bi₂Se₃ by over half."], "caution": "Some of these results are doubtful; see the notes after them.", "structure": {"cell": {"a": 4.061, "b": 8.308, "c": 12.166}, "sites": [["Pd", "2a", 0, 0, 0], ["Ag", "4h", 0, 0.2533, 0.5], ["Ag", "8l", 0, 0.2481, 0.1657], ["Au", "2d", 0.5, 0, 0.5], ["Au", "4i", 0, 0, 0.3333], ["Au", "4j", 0.5, 0, 0.1647]], "relaxed_in": "r²SCAN", "starting_structure": "a calculated one from the Alexandria database"}, "values": {"sites": {"Au1": {"isomer_shift_mm_per_s": null, "quadrupole_splitting_mm_per_s": 0.69, "Vzz_1e21_V_per_m2": 6.45, "asymmetry": 0.12, "Vzz_axis": "along b"}, "Au2": {"isomer_shift_mm_per_s": null, "quadrupole_splitting_mm_per_s": 0.77, "Vzz_1e21_V_per_m2": 7.21, "asymmetry": 0.12, "Vzz_axis": "along b"}, "Au3": {"isomer_shift_mm_per_s": null, "quadrupole_splitting_mm_per_s": 0.8, "Vzz_1e21_V_per_m2": 7.55, "asymmetry": 0.04, "Vzz_axis": "along b"}}}, "ground_state": {"method": "r²SCAN", "program": "dft", "energy_above_hull_meV_per_atom": 0, "magnetic_order": "none"}, "notes_on_the_results": {"notes": ["The parameters are for atoms at rest. Velocities are for the γ ray of 77.3 keV. The splitting has the sign of eQVzz, for the ground level's tabulated quadrupole moment Q of +547 mb (Stone, IAEA, INDC(NDS)-0833, 2021). A site's number counts its element's sites in the structure's order.", "At Au1 the isomer shift comes out as +0.56 mm/s.", "At Au1, a coarser mesh of k-points changes the quadrupole splitting by 0.07 mm/s.", "At Au2 the isomer shift comes out as +0.71 mm/s.", "At Au3 the isomer shift comes out as +0.90 mm/s.", "By Löwdin's projections in the DFT code, Au1's d orbitals hold 9.79 electrons, and dxy + dx²−y² − (dxz + dyz)/2 − dz² is −0.01, with z along the axis of Vzz; Au2's d orbitals hold 9.79 electrons, and dxy + dx²−y² − (dxz + dyz)/2 − dz² is −0.02, with z along the axis of Vzz; Au3's d orbitals hold 9.78 electrons, and dxy + dx²−y² − (dxz + dyz)/2 − dz² is −0.01, with z along the axis of Vzz. These counts move charge from anions to cations, so they compare only between sites with like neighbours, and to about 0.03 electron. A positive imbalance makes Vzz more positive, but uneven p orbitals, which aren't counted, often outweigh it.", "The isomer shift is against a source in Pt, from the density at the nucleus by a straight line that is fitted to the measured shifts of 12 sites. It misses those by nearly a fifth of their range, so the shift isn't given as a value."]}, "run_times": {"this_property": ["r²SCAN single point with electric field gradients (12 atoms, 1,080 k-points): 96 s on 4 vCPUs (Intel Xeon).", "r²SCAN single point with electric field gradients on a coarser k-mesh as a check (12 atoms, 432 k-points): 49 s on 4 vCPUs (Intel Xeon).", "r²SCAN single point (12 atoms, 432 k-points): 59 s on 4 vCPUs (AMD EPYC).", "Together these used 14 vCPU-minutes."]}}